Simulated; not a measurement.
{"formula": "SrVH2O", "space_group": "I4/mcm", "property": "magnetocrystalline anisotropy and orbital moments", "method": {"name": "r²SCAN with spin–orbit coupling, in the projected form, by second variation, without the spins' canting", "program": "dft", "known_error": "On insulators with first-row d³ or high-spin d⁵ ions in our tests, it missed the measured anisotropy by up to 0.35 meV per magnetic atom. On eight of those in the DFT code, second variation missed by up to 0.13 meV, which was half of that crystal's measured value, and gave the wrong sign for one with a tiny anisotropy. r²SCAN has no unique form for spins that can tilt. On 60 random magnets with small cells, in the DFT code but with older PAW data and coarser k-meshes, the spin–orbit part in its multicollinear form, which we trust less, differed from the projected form's by a median of 21%, and had the other sign for 6."}, "notes": ["The anisotropy is for 0 K, and includes the dipolar energy. We haven't tested the orbital moments against measurements.", "The remaining notes are on the crystal's structure and ground state.", "r²SCAN can choose the wrong magnetic order, or give one to a crystal that really has none."], "caution": "Some of these results are doubtful; see the notes after them.", "values": {"anisotropy_constant_MJ_per_m3": -0.043, "anisotropy_energy_meV_per_magnetic_atom": -0.015, "easy_plane_at_right_angles_to": "c", "direction_is_clear_of_the_known_error": false, "orbital_moments_μB": {"spins along c": {"V": -0.02}, "spins along a": {"V": -0.022}}}, "structure": {"cell": {"a": 5.207, "c": 8.353}, "sites": [["Sr", "4b", 0, 0.5, 0.25], ["V", "4c", 0, 0, 0], ["O", "4a", 0, 0, 0.25], ["H", "8h", 0.2385, 0.7385, 0]], "relaxed_in": "r²SCAN", "starting_structure": "a calculated one, made by putting other elements into a structure from the Materials Project or the Crystallography Open Database and relaxing it with the learned potential PET-OMat"}, "ground_state": {"method": "r²SCAN", "program": "dft", "energy_above_hull_meV_per_atom": 5, "magnetic_order": "antiferromagnetic"}, "notes_on_the_results": {"notes": ["In the calculated order, spins are opposed in all of the V–V pairs at 3.68 Å and in all at 4.18 Å. The real crystal's pattern can be another.", "Spin–orbit coupling is added to the collinear state by second variation. In r²SCAN the spin moments within atomic spheres are V ±1.76 μB. Without spin–orbit coupling, and on a rough k-mesh, the gap is about 1.6 eV.", "The spins come out lying in the plane at right angles to c. Along c they cost 0.0151 meV per magnetic atom more, so K = −0.043 MJ/m³. K is less than semilocal functionals usually miss by in an insulator, so which direction is easier isn't settled.", "In meV per magnetic atom, the energy along a less that along c is made of −0.0057 from spin–orbit coupling in second variation and −0.0094 from the dipolar fields between the atoms (without a sample's shape). Half the change in each element's spin–orbit energy is Sr +0.0078, V −0.0098, O −0.0033, H +0.0000. That splits what two elements cause together equally between them, and would add up to the first part if second order were exact.", "Orbital moments are means over a site's atoms, projected on orthogonalised (Löwdin) atomic orbitals, in second variation, and positive where parallel to the atom's spin.", "The dipolar part is summed over the spin density of the run without spin–orbit coupling. It leaves out each atom's field on itself, taking an atom to be all the points that lie nearest to it. With touching spheres as the atoms, it would be −0.0043 meV per magnetic atom, in place of −0.0094.", "In its projected form, r²SCAN sees the spin density only along the direction that is being tested, so a tilt of the spins away from that direction has no exchange field. Symmetry lets the spins cant when they lie along some of these directions. The projected form leaves out the energy of that canting, which can exceed the whole anisotropy, and reverse its sign. Second variation in the multicollinear form, which includes canting but can also give an ion a false anisotropy, above all one of spin ½, would make the whole energy along a less that along c +0.0168 meV per magnetic atom, in place of −0.0151, and c the easiest direction.", "The finest k-mesh has 600 points, with a smearing of 0.05 eV. The directions are compared by their free energies at that smearing. The PAW data and the cutoff, of 594 eV, are the defaults of the DFT code.", "The remaining notes are on the crystal's structure and ground state.", "Without a U, the gap in r²SCAN of a compound with moments on an open d shell can be several times too narrow."]}, "run_times": {"this_property": ["r²SCAN single point (10 atoms, 75 k-points, spin-polarised): 9 s on 4 vCPUs (Intel Xeon).", "NumPy and SciPy, dipolar sum over the spin density: 7 s on 4 vCPUs (Intel Xeon).", "r²SCAN single point with force-theorem magnetic anisotropy, continued from the converged state, 2 runs (10 atoms, 75 k-points, 600-point k-mesh for the non-self-consistent bands, spin-polarised): 63 to 86 s each on 4 vCPUs (Intel Xeon).", "Together these used 11 vCPU-minutes."]}}